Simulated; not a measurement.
{"formula": "Y2CdS4", "space_group": "Fd-3m", "property": "surface energy and band edges", "of": {"face": "(1 1 0)", "terminations": ["YCdS2, with S at 1.88 Å beneath it as cut", "S, with Y at 0.11 Å beneath it as cut"]}, "method": {"name": "r²SCAN+rVV10 on a slab", "program": "dft"}, "notes": ["The cut breaks 9.0 Y–S (2.73 Å) and 2.3 Cd–S (2.55 Å) bonds per nm², for the two new faces together.", "The slab's two sides differ, so its energy and stress are their means, and any pair of numbers is in the order of the terminations.", "The slab is bare and stoichiometric. A learned potential (PET-OMat) chose its cut.", "The remaining notes are on the crystal's structure and ground state.", "The gap in r²SCAN+rVV10 is typically 20 to 30% too narrow, by our tests."], "caution": "Some of these results are doubtful; see the notes after them.", "values": {"mean_surface_energy_J_per_m2": null, "ionisation_energy_eV": null, "electron_affinity_eV": null}, "structure": {"origin_choice": 2, "cell": {"a": 11.206}, "sites": [["Y", "16c", 0, 0, 0], ["Cd", "8b", 0.375, 0.375, 0.375], ["S", "32e", 0.2434, 0.2434, 0.2434]], "relaxed_in": "r²SCAN+rVV10", "starting_structure": "a calculated one from the Materials Project", "slab": {"atoms": 70, "thickness_A": 19.8, "surface_cell": {"a": 7.92, "b": 11.21, "gamma": 90.0}}}, "ground_state": {"method": "r²SCAN+rVV10", "program": "dft", "energy_above_hull_meV_per_atom": 6, "magnetic_order": "none"}, "notes_on_the_results": {"notes": ["As cut, the slab has an electric field inside, from a polar cut or from charge that passes between its sides, and it wasn't relaxed. Another termination of this face needn't have one. Such a field tilts a slab's levels, and makes its energy depend on its thickness. So its figures are unreliable, and none is given as a value.", "The remaining notes are on the crystal's structure and ground state.", "Learned potentials relaxed some other structures of this formula and put them higher, and DFT didn't calculate them, so one may still be lower."], "on_the_method": {"known_error": "None applies, since it gives no value."}}, "run_times": {"this_property": ["The learned potential PET-OMat, first guess at the structure, which DFT may not use (14 atoms): 9 s on 4 vCPUs (AMD EPYC).", "The learned potential PET-OMat, screening and relaxations of candidate slabs, 3 runs (at most 128 atoms): from 1.9 min (1 face) to 5.0 min (8 faces) on 16 vCPUs (AMD EPYC), summing to 9.2 min.", "r²SCAN+rVV10 single point, 3 runs (84 atoms, cell with vacuum): from 5 s (6 k-points) to 8 s (28 k-points) on one H100 GPU, summing to 19 s.", "r²SCAN+rVV10 single point, 6 runs: from 15 s (14 atoms, 42 k-points) to 6.0 min (28 atoms, 336 k-points) on 4 vCPUs, summing to 12 min.", "r²SCAN+rVV10 single point, 11 runs: from 16 s (56 atoms, 2 k-points, cell with vacuum) to 2.7 min (70 atoms, 35 k-points, cell with vacuum) on 16 vCPUs (AMD EPYC), summing to 8.7 min.", "r²SCAN+rVV10 relaxation in a fixed cell, 5 runs (6 k-points, cell with vacuum): from 33 s (42 atoms, 7 steps) to 99 s (56 atoms, 7 steps) on 16 vCPUs, summing to 5.2 min.", "r²SCAN+rVV10 relaxation in a fixed cell (84 atoms, 6 k-points, cell with vacuum, 13 steps): 11 s on one H100 GPU.", "r²SCAN+rVV10 single point with band energies, 3 runs (6 k-points, bands at 14 k-points, cell with vacuum): from 99 s (70 atoms) to 3.0 min (84 atoms) on 16 vCPUs (AMD EPYC), summing to 6.3 min.", "r²SCAN+rVV10 single point with band energies (14 atoms, 3×3×3 k-mesh, bands at 1 k-point): 7 s on 4 vCPUs (AMD EPYC 7R13).", "HSE06 single point, 4 runs: from 13 s (14 atoms, 3×3×3 k-mesh) to 1.7 min (56 atoms, 2 k-points, cell with vacuum) on 16 vCPUs, summing to 4.6 min.", "Together these used 9.9 vCPU-hours and 30 s of an H100.", "These runs were for 5 cuts of its faces together."]}}